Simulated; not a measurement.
{"formula": "MgCo6P4", "space_group": "P-6m2", "property": "magnetocrystalline anisotropy and orbital moments", "method": {"name": "r²SCAN with spin–orbit coupling, in the projected form, by second variation, summed by tetrahedra, without the spins' canting", "program": "dft", "known_error": "On 20 ferromagnetic metals in our tests, given their measured structures and orders, it had the measured easy direction for 16 and the anisotropy constant within a factor of two for 10, but another order can reverse its sign. r²SCAN has no unique form for spins that can tilt. On 60 random magnets with small cells, in the DFT code but with smearing, older PAW data and coarser k-meshes, the spin–orbit part in its multicollinear form, which we trust less, differed from the projected form's by a median of 21%, and had the other sign for 6."}, "notes": ["The anisotropy is for 0 K, and includes the dipolar energy. We haven't tested the orbital moments against measurements.", "An element's sites are numbered as they come in the structure."], "caution": "Some of these results are doubtful; see the notes after them.", "values": {"anisotropy_constant_MJ_per_m3": 0.0071, "anisotropy_energy_meV_per_magnetic_atom": 0.0009, "easy_axis": "c", "direction_is_clear_of_the_k_point_error": false, "spin_magnetisation_T": 0.2, "orbital_moments_μB": {"spins along c": {"Co1": 0.022, "Co2": 0.0}, "spins along a": {"Co1": 0.007, "Co2": 0.005}}}, "structure": {"cell": {"a": 6.501, "c": 3.355}, "sites": [["Mg", "1a", 0, 0, 0], ["Co", "3j", 0.5353, 0.4647, 0], ["Co", "3k", 0.1995, 0.8005, 0.5], ["P", "1c", "1/3", "2/3", 0], ["P", "3k", 0.8148, 0.1852, 0.5]], "relaxed_in": "r²SCAN", "starting_structure": "a measured one from the Crystallography Open Database"}, "ground_state": {"method": "r²SCAN", "program": "dft", "energy_above_hull_meV_per_atom": 0, "magnetic_order": "ferromagnetic", "kind_of_order_is_decided_in_this_method": false}, "notes_on_the_results": {"notes": ["Spin–orbit coupling is added to the collinear state by second variation. In r²SCAN the spin moments within atomic spheres are Co1 0.50, Co2 0.29 μB.", "The easy axis comes out as c. Spins at right angles to it, along a, cost 0.0009 meV per magnetic atom more, so K = 0.0071 MJ/m³, to within about 0.0145 from the k-points and how they are summed. K is too near its error, so which direction is easier isn't settled.", "In meV per magnetic atom, the energy along a less that along c is made of +0.0004 from spin–orbit coupling in second variation with smearing, +0.0006 from removing the smearing and −0.0002 from the dipolar fields between the atoms (without a sample's shape). Half the change in each element's spin–orbit energy is Mg +0.0000, Co +0.0009, P −0.0002. That splits what two elements cause together equally between them, and would add up to the first part if second order were exact. Here the shares add up to +0.0007, which is far from it, so they are at best a rough guide to which element causes the anisotropy.", "Orbital moments are means over a site's atoms, projected on orthogonalised (Löwdin) atomic orbitals, in second variation, and positive where parallel to the atom's spin.", "The anisotropy field 2|K|/M would be 0.091 T and the hardness 0.48, but no field, magnetic hardness or energy product is given as a value, since K's sign isn't settled.", "The dipolar part is summed over the spin density of the run without spin–orbit coupling. It leaves out each atom's field on itself, taking an atom to be all the points that lie nearest to it. With touching spheres as the atoms, it would be −0.0001 meV per magnetic atom, in place of −0.0002.", "In its projected form, r²SCAN sees the spin density only along the direction that is being tested, so a tilt of the spins away from that direction has no exchange field. Symmetry lets the spins cant when they lie along some of these directions. The projected form leaves out the energy of that canting, which can exceed the whole anisotropy, and reverse its sign.", "By the DFT code's own check, second variation's spin–orbit part may be off even in sign, through terms of higher order in the coupling or too coarse a k-mesh.", "The finest k-mesh has 3,168 points. The directions' energies are summed on it by tetrahedra, which have no smearing but converge more slowly with the k-mesh. The density, the spin and orbital moments and the elements' shares have a Gaussian smearing of 0.1 eV. The PAW data and the cutoff, of 561 eV, are the defaults of the DFT code.", "The remaining notes are on the crystal's structure and ground state.", "The magnetic order is undecided, since the lowest states are too close to rank with confidence. DFT often gives a metal weak moments that the real one lacks, so this one's may not be real."]}, "run_times": {"this_property": ["r²SCAN single point (11 atoms, 396 k-points, spin-polarised): 1.7 min on 4 vCPUs (Intel Xeon).", "NumPy and SciPy, dipolar sum over the spin density: 12 s on 4 vCPUs (Intel Xeon).", "r²SCAN single point with force-theorem magnetic anisotropy, continued from the converged state (11 atoms, 396 k-points, 3,168-point k-mesh for the non-self-consistent bands, spin-polarised): 14 min on 4 vCPUs (Intel Xeon).", "Together these used 62 vCPU-minutes."]}}